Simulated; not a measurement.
{"formula": "C16H6O8Pb2", "space_group": "C2/m", "property": "doping limits", "method": {"name": "r²SCAN+rVV10 supercells of the charged native defects, at one k-point, corrected for their size, and set against HSE06's band edges", "program": "VASP 6.6.1, with our DFT code for the band edges and the permittivity, and pydefect 0.10.1 for the correction", "known_error": "Where two crystals' limits differed by 0.75 eV or more, the one with the lower value had reached the higher measured carrier density in 26 of 26 p-type pairs, mostly against three oxides, and 36 of 47 n-type ones, and in wide gaps the limits can be too hopeful by 0.7 eV or more."}, "notes": ["A limit is the Fermi level at which the first of these native defects costs nothing, and says nothing of whether a dopant dissolves or is shallow.", "The remaining notes are on the crystal's structure and ground state.", "The gap in r²SCAN+rVV10 is typically 20 to 30% too narrow, by our tests."], "caution": "Some of these results are doubtful; see the notes after them.", "structure": {"cell": {"a": 9.13, "b": 18.686, "c": 4.608, "beta": 117.89}, "sites": [["Pb", "4g", 0, 0.2254, 0], ["H", "4i", 0.113, 0, 0.396], ["H", "8j", 0.0911, 0.3847, 0.7246], ["C", "4i", 0.1986, 0, 0.6556], ["C", "4i", 0.4344, 0, 0.3263], ["C", "8j", 0.1305, 0.4361, 0.8449], ["C", "8j", 0.1889, 0.1323, 0.6407], ["C", "8j", 0.2466, 0.4358, 0.1757], ["O", "8j", 0.1202, 0.1274, 0.3308], ["O", "8j", 0.2047, 0.1908, 0.7917]], "relaxed_in": "r²SCAN+rVV10", "starting_structure": "a measured one from the Crystallography Open Database"}, "values": {"host_band_gap_eV": 3.25, "p_type_limit_above_valence_band_eV": 0.8, "n_type_limit_below_conduction_band_eV": 0.61, "growth_for_these_limits": "the only one that competing phases leave"}, "ground_state": {"method": "r²SCAN+rVV10", "program": "our DFT code", "energy_above_hull_meV_per_atom": 172, "magnetic_order": "none"}, "notes_on_the_results": {"notes": ["The limits are from vacancies of Pb, H, C and O; interstitial Pb, H, C and O; the antisites Pb on H, Pb on C, Pb on O, H on Pb, H on C, H on O, C on Pb, C on H, C on O, O on Pb, O on H and O on C. Of the sites of C, only three were calculated. Net charges are in brackets, with any spin. The elements' usual charges are no guide here, so each is taken with its electrons paired at growing charges of both signs, up to one that is too great for it, and beyond 4 only as far as its ions' full charges lead. Unpaired electrons are tried where one of those states has a level for them. A listed state needn't be the defect's stable one anywhere in the gap, and at a high charge may include carriers that the host traps beside it. A defect that rebuilds its bonds in a way that wasn't calculated may cost less, which would make a limit too hopeful. The supercell has 96 atoms, and its images lie 9.5 Å apart. There, at one mean-value k-point, away from Γ, VASP relaxed 362 defect structures with PBEsol, and then, with r²SCAN+rVV10, each defect's best at each charge that it held. A relaxation stops, often at its first step in the second functional, once it is predicted to gain under 4 meV more in the first or 8 meV in the second, and that gain is counted. One that runs out of steps may have up to 50 meV left. The size correction (after Kumagai and Oba) uses a static permittivity of 5.8 to 9.5 by axis.", "Aligned by the mean electrostatic potential, HSE06's valence-band top lies 0.25 eV below r²SCAN+rVV10's, and its conduction-band bottom 0.36 eV above r²SCAN+rVV10's, whose gap is 2.64 eV with the supercell's settings. These values leave out spin–orbit coupling, which hardly changes the ground state's gap. The chemical potentials are bounded by the crystal's competing phases, calculated in our DFT code with r²SCAN+rVV10 at 0 K, and by H₂ and O₂ at 1000 K and 1 bar, with free energies from CODATA and the NIST-JANAF tables. Any lower form of its own formula is ignored. These energies put the crystal 172 meV per atom above its competing phases of other formulas, so it is taken as level with them, which narrows the chemical potentials' range or fixes them. No growth is in equilibrium with so unstable a crystal. Its own atoms' chemical potentials are on average 0.17 eV higher than those that are used, and one element's may be many times that, which could shift a limit either way.", "p-type limit: 0.80 eV, counted from the valence-band top into the gap. With the Fermi level there, interstitial H (+) costs nothing. This is with chemical potentials, counted from the elements at 0 K, of −0.53 eV for Pb, −0.41 eV for H, 0.00 eV for C and −2.38 eV for O, in equilibrium with elemental C, solid H₂O from the Materials Project, solid PbCO₃ from the Materials Project and solid Pb₃(CO₃)₂(OH)₂ from our own calculations. By these energies the crystal can't form from H₂ and O₂ at 1000 K and 1 bar (−0.71 eV for H and −1.10 eV for O). The limit depends on how stable solid Pb₃(CO₃)₂(OH)₂ really is, for which only a predicted structure was used.", "In that growth, with the Fermi level at the valence-band top, the formation energies, in the order in which the donors would pin it, are −0.80 eV for interstitial H (+), −0.94 eV for interstitial Pb (2+), −0.41 eV for H on O (+), −0.35 eV for Pb on H (+), 0.07 eV for Pb on H (2+, spin 1/2), 0.08 eV for O on C (2+), 0.24 eV for H on C (+), 0.50 eV for the O vacancy (2+), 0.86 eV for Pb on O (2+), 0.44 eV for interstitial Pb (+, spin 1/2), 1.35 eV for Pb on O (3+, spin 1/2), 2.18 eV for Pb on O (4+), 0.55 eV for O on C (+, spin 1/2), 0.59 eV for the H vacancy (+), 1.38 eV for interstitial C (2+), 2.28 eV for C on H (3+), 1.68 eV for Pb on C (2+), 1.88 eV for C on H (2+, spin 1/2), 2.27 eV for H on C (2+, spin 1/2), 3.55 eV for H on C (3+), 1.45 eV for the O vacancy (+, spin 1/2), 3.06 eV for C on O (2+), 3.59 eV for C on Pb (2+), 3.81 eV for the C vacancy (2+), 2.00 eV for O on H (+), 2.01 eV for Pb on C (+, spin 1/2), 4.31 eV for interstitial O (2+), 2.17 eV for C on H (+), 2.28 eV for Pb on O (+, spin 1/2), 2.64 eV for interstitial C (+, spin 1/2), 3.13 eV for the C vacancy (+, spin 1/2), 3.56 eV for C on O (+, spin 1/2), 4.19 eV for interstitial O (+, spin 1/2) and 4.22 eV for C on Pb (+, spin 1/2). Where a defect costs more at a greater charge, by these energies it never takes that charge with the Fermi level in the gap. For a lower form of the O vacancy (2+), Pb on C (4+), Pb on C (6+), a lower form of Pb on O (4+) and a lower form of H on C (3+) there is only a rough estimate from PBEsol, by which each would pin the Fermi level later. Interstitial H (+) has 1 O at 1.01 Å.", "n-type limit: 0.61 eV, counted from the conduction-band bottom into the gap. With the Fermi level there, O on H (−) costs nothing. This is in the same growth. The limit depends on how stable solid Pb₃(CO₃)₂(OH)₂ really is, for which only a predicted structure was used.", "In that growth, with the Fermi level at the conduction-band bottom, the formation energies, in the order in which the acceptors would pin it, are −0.61 eV for O on H (−), −0.06 eV for the Pb vacancy (2−), −0.05 eV for interstitial O (2−), −0.04 eV for the C vacancy (2−), 0.05 eV for H on C (−), 0.15 eV for H on Pb (−), 0.18 eV for interstitial H (−), 1.65 eV for H on Pb (3−), 1.79 eV for C on O (2−), 1.84 eV for interstitial C (2−), 2.36 eV for Pb on C (2−), 2.47 eV for H on Pb (2−, spin 1/2), 2.67 eV for O on C (2−), 4.06 eV for C on H (3−), 1.36 eV for the H vacancy (−), 1.36 eV for the C vacancy (−, spin 1/2), 2.78 eV for the O vacancy (2−), 1.43 eV for H on O (−), 6.03 eV for Pb on O (4−), 3.03 eV for C on H (2−, spin 1/2), 1.72 eV for the O vacancy (−, spin 1/2), 1.76 eV for interstitial O (−, spin 1/2), 3.75 eV for O on Pb (2−), 3.94 eV for interstitial Pb (2−), 4.15 eV for Pb on O (2−), 2.55 eV for interstitial C (−, spin 1/2), 2.65 eV for C on O (−, spin 1/2), 2.74 eV for Pb on H (−), 2.88 eV for C on H (−), 3.45 eV for Pb on C (−, spin 1/2), 3.50 eV for interstitial Pb (−, spin 1/2), 4.18 eV for Pb on O (−, spin 1/2), 4.37 eV for O on C (−, spin 1/2), 4.43 eV for C on Pb (−, spin 1/2) and 5.40 eV for O on Pb (−, spin 1/2). Where a defect costs more at a greater charge, by these energies it never takes that charge with the Fermi level in the gap. For a lower form of interstitial C (2−), a lower form of Pb on O (2−), H on C (3−), C on Pb (2−), a lower form of C on H (3−), O on Pb (4−) and O on C (4−) there is only a rough estimate from PBEsol, by which each would pin the Fermi level later. O on H (−) has 1 C at 1.28 Å, where H had 1 C at 1.08 Å, and lies 0.6 Å off the site.", "HSE06 often falls short in a gap this wide. DD-RSH-CAM, a hybrid whose exact exchange follows the crystal's screening in r²SCAN, puts the band edges 4.2 eV apart, by our DFT code and without spin–orbit coupling. In oxides that is often 0.5 eV or more too wide. With its edges in place of HSE06's, the same defects would give a p-type limit of 1.19 eV and an n-type limit of 1.13 eV. In our tests on four oxides and nitrides, published n-type limits lay within about 0.2 eV of DD-RSH-CAM's, and three p-type ones between the two hybrids'.", "The Pb vacancy (2+), the Pb vacancy (+), the H vacancy (3+), the H vacancy (2+), the C vacancy (4+), the C vacancy (3+), the O vacancy (4+), the O vacancy (3+), interstitial Pb (4+), interstitial Pb (3+), interstitial H (3+), interstitial H (2+), interstitial C (4+), interstitial C (3+), interstitial O (4+), interstitial O (3+), Pb on H (3+), Pb on C (8+), Pb on O (6+), Pb on O (5+), H on Pb (+), H on C (5+), H on C (4+), H on O (3+), H on O (2+), C on Pb (4+), C on Pb (3+), C on O (4+), C on O (3+), O on Pb (2+), O on Pb (+), O on H (3+), O on H (2+), O on C (4+), O on C (3+) and the Pb vacancy (−) are left out, since each doesn't hold that charge here, and takes electrons from the valence band or from distant atoms. The Pb vacancy (4−), the Pb vacancy (3−), the H vacancy (3−), the H vacancy (2−), the C vacancy (4−), the C vacancy (3−), the O vacancy (4−), the O vacancy (3−), interstitial Pb (4−), interstitial Pb (3−), interstitial H (3−), interstitial H (2−), interstitial C (4−), interstitial C (3−), interstitial O (4−), interstitial O (3−), Pb on H (3−), Pb on H (2−), Pb on C (4−), Pb on C (3−), Pb on O (3−), H on O (3−), H on O (2−), C on Pb (4−), C on Pb (3−), C on H (5−), C on H (4−), C on O (4−), C on O (3−), O on Pb (6−), O on H (3−) and O on H (2−) are left out, since each doesn't hold that charge here, and gives electrons to the conduction band or to distant atoms. Whether a defect holds a charge was tested only in PBEsol or r²SCAN, so a state that is left out might be held with the Fermi level between r²SCAN's band edge and HSE06's. A hole or an electron in a wide orbital that is made of a band's own states is taken to move with that band's edge from r²SCAN to HSE06. The formation energies above include that change, which is 0.50 eV for the C vacancy (2+), 0.50 eV for H on C (3+), 0.50 eV for O on H (+), 0.73 eV for the O vacancy (2−), 0.73 eV for interstitial Pb (2−), 0.36 eV for interstitial Pb (−, spin 1/2), 0.73 eV for Pb on H (−) and 0.73 eV for Pb on O (4−)."]}, "run_times": {"this_property": ["Our DFT code, r²SCAN single point (32 atoms, 36 k-points): 16 s on 4 vCPUs (AMD EPYC).", "Our DFT code, r²SCAN single point (32 atoms, 120 k-points): 10 s on 16 vCPUs (AMD EPYC).", "Our DFT code, r²SCAN single point with band energies, 3 runs (32 atoms, 36 k-points): from 9 s (bands at 33 k-points) to 14 s (bands at 99 k-points) on 16 vCPUs (AMD EPYC), summing to 32 s.", "Our DFT code, HSE06 single point with band energies (32 atoms, 36 k-points, bands at 1 k-point): 2.1 min on 16 vCPUs (AMD EPYC).", "Our DFT code, r²SCAN single point with band energies (32 atoms, 63 k-points, bands at 4 k-points): 6 s on 16 vCPUs (AMD EPYC).", "Our DFT code, r²SCAN DFPT Γ-point phonons, permittivity and Born charges with their ground state (32 atoms, 54 k-points, further k-points of its own for the field's response): 73 s on 16 vCPUs (AMD EPYC).", "pydefect, finite-size charge corrections, 434 runs: 2 to 4 s each on 4 vCPUs, summing to 17 min.", "Our DFT code, r²SCAN DFPT permittivity and Born charges with their ground state (32 atoms, 54 k-points, further k-points of its own for the field's response): 42 s on 16 vCPUs (Intel Xeon).", "Our DFT code, RPA@r²SCAN dielectric matrix at one q-point with its ground state (32 atoms, 3 k-points, 1,449 empty bands, 150 eV screening cutoff): 60 s on 16 vCPUs (Intel Xeon).", "Our DFT code, DD-RSH-CAM single point (32 atoms, 36 k-points): 2.8 min on 16 vCPUs (Intel Xeon).", "Our DFT code, DD-RSH-CAM's screened stand-in single point with band energies (32 atoms, 36 k-points, bands at 1 k-point): 2.9 min on 16 vCPUs (Intel Xeon).", "Its runs, timed or not, include those on the perfect crystal, and any on an element, but not those behind its hull of competing phases."]}}